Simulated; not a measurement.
{"formula": "BaPd5P2", "space_group": "Immm", "property": "orbital make-up of the electronic states", "method": {"name": "r²SCAN, with Löwdin's projections of the states", "program": "our DFT code", "known_error": "In our tests on 61 crystals, our DFT code and VASP agreed within 0.05 eV on a centre and 1 point on a share nine times in ten, but another choice of orbitals often changes a share by 10 to 60% of itself, and typically moves a centre by 0.1 eV, or by 0.3 for an early metal's d and 0.7 for a metal's p."}, "notes": ["Our DFT code projects the states on free atoms' orbitals, made orthogonal by Löwdin's method, and our own script averages over energy, so counts and shares are approximate.", "A shell's centre is the mean energy of the middle 80% of its filled states, over all its element's atoms, and its marks are the means around their 10% and 90% points. Its count includes its share of the bonds, so a formally empty shell has one too.", "Energies are from the Fermi level, and states are counted down to −12 eV, or −17 for Ba 5p and P 3p. A shell may have gaps between its marks, so its centre is a mean and needn't be a level. Weight in a distant band can pull a mark far out, and the centre too.", "Densities of states are of both spins, and are converged to about 5%, except beside narrow peaks and in dips. Those at the Fermi level are averaged over about 0.1 eV, so beside a steep edge they take in its tail.", "The rest of the states lies in shells that aren't named, such as most elements' outer s, or in no orbital, as between the atoms. Most metals' empty p shells aren't projected on, so their neighbours' counts and shares take in part of that weight.", "The empty d shell of Ba is projected on for the shares, and not for the counts.", "The d shell of Ba is wide enough to take in part of the neighbours' states, so its weight at the Fermi level can be too high.", "These states are calculated without spin–orbit coupling, which would split Ba 5p."], "values": {"filled_shells": {"Ba 5p": {"electrons_per_atom": 6.0, "centre_eV": -13.43, "lower_mark_eV": -13.8, "upper_mark_eV": -11.9}, "Pd 4d": {"electrons_per_atom": 9.3, "centre_eV": -3.17, "lower_mark_eV": -5.4, "upper_mark_eV": -1.6}, "P 3p": {"electrons_per_atom": 3.7, "centre_eV": -4.51, "lower_mark_eV": -6.5, "upper_mark_eV": -0.6}}, "states_at_the_fermi_level_per_eV_per_atom": 0.63, "mean_states_per_eV_per_atom_in_ranges_from_the_fermi_level": {"−1.5 to 0 eV": 0.48, "−0.3 to 0 eV": 0.65, "0 to 0.3 eV": 0.39, "0 to 1.5 eV": 0.39}, "shares_at_the_fermi_level_percent": {"Pd 4d": 50, "P 3p": 30, "Ba 5d": 9, "the rest": 11}, "states_at_the_fermi_level_per_eV_per_atom_of_its_element": {"Ba 5d": 0.48, "Pd 4d": 0.5, "P 3p": 0.77}}, "structure": {"cell": {"a": 4.166, "b": 6.948, "c": 9.901}, "sites": [["Ba", "2a", 0, 0, 0], ["Pd", "2d", 0.5, 0, 0.5], ["Pd", "8l", 0, 0.1937, 0.3344], ["P", "4j", 0.5, 0, 0.2669]], "relaxed_in": "r²SCAN", "starting_structure": "a calculated one from the Open Quantum Materials Database"}, "ground_state": {"method": "r²SCAN", "program": "our DFT code", "energy_above_hull_meV_per_atom": 21, "magnetic_order": "none"}, "notes_on_the_results": {"notes": ["Within 1.5 eV of the Fermi level the density of states, per eV and atom and averaged over about 0.1 eV, is highest (0.69) at −0.05 eV. It stays above half of that from −0.62 to +0.18 eV. Within 1.5 eV of the Fermi level it is lowest (0.26) at +0.30 eV."]}, "run_times": {"this_property": ["Our DFT code, r²SCAN single point with density of states, 2 runs (8 atoms, 10×10×10 k-mesh, 18×18×18 k-mesh for the density of states): 42 to 51 s each on 16 vCPUs (AMD EPYC).", "Of these, the runs added for the analysis of the shells (methods run: r²SCAN) used 14 vCPU-minutes.", "Of these, the runs added for the analysis of the Fermi level (methods run: r²SCAN) used 11 vCPU-minutes.", "A calculation may also rest on runs that weren't added for it."]}}